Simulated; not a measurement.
{"material": "amorphous Sb₂₁Se₇₉", "family": "selector and phase-change alloys", "design": {"base": "Se", "second": "Sb", "second_percent": 21, "third": null, "third_percent": 0, "fourth": null, "fourth_percent": 0}, "nominal_atomic_percent": {"Sb": 21.0, "Se": 79.0}, "method": "One cell of this glass. A learned potential (a NEP) made a melt of about 100 atoms at 1400 K. The DFT code then cooled it on r²SCAN+rVV10's own forces, from 1200 to 300 K at 14 K/ps under 0.3 GPa, at Γ, with large-core PAW datasets, a cutoff of 300 eV, a smearing of 0.15 eV, steps of 10 fs and a loose convergence of the electrons. It then relaxed the atoms and the volume at 0 K, with its usual datasets. One cell's values scatter about the glass's. The load was chosen to bring six trial glasses near their measured densities when a learned potential cooled them. So fast a quench leaves more disorder than a real glass has, and the composition may really crystallise or unmix. The DFT code calculated the cells in r²SCAN+rVV10 at Γ, without spin. A cell counts as relaxed if no force is over 0.15 eV/Å. A learned potential proposes how the ions follow a strain or a field, and directions in which it slides are pinned. That can leave one cell's modulus a fifth too high. The moduli are Voigt's averages, an upper bound. Neighbours are counted within 0.4 Å of the sum of their covalent radii but not across four-membered rings, and their means are over the atoms. The mean bond length averages each kind of bond's median. The formation energy is from the elements' crystals, in the same build and at the same cutoff but on their own k-meshes, with no correction. The electrons' responses are plain r²SCAN's. ε∞ and the Born charges are by perturbation theory, on a shifted 2×2×2 mesh. The spectrum is the DFT code's, of independent electrons on a 2×2×2 mesh, with the empty bands raised by HSE06's shift. Tauc's line is fitted where α is 100,000 to 400,000 per cm. The index is at 1550 nm, from that spectrum alone. The index leaves out the defects' absorption, below the Tauc gap or under 0.25 eV in r²SCAN. From that cut up to the foot of the range of Tauc's fit, or to 0.2 eV above the cut if that is higher, ε₂ is capped by a curve of Tauc's form, (1 − cut/E)², which is scaled to meet the spectrum there, so that ε₂ falls to zero with no step. That shape is a choice. The cut, and the share of ε₂ that the cap keeps, are the whole glass's. A nearly gapless cell's index can be a fifth from the others'. In plain r²SCAN this cell's gap is 1.20 eV at Γ, but 1.15 eV on the spectrum's mesh, so a gap at Γ overstates its band gap.", "check_against_measurements": "None of these values has been checked against measurements.", "atoms_in_the_cell": {"Sb": 20, "Se": 77}, "density_g_per_cm3": 4.653, "youngs_modulus_gpa": null, "mean_coordination": 2.247, "mean_bond_length_angstrom": 2.508, "formation_energy_ev_per_atom": -0.043, "static_dielectric_constant": 12.154, "refractive_index": 2.862, "tauc_gap_ev": 1.454, "bulk_modulus_gpa": null, "shear_modulus_gpa": null, "electronic_dielectric_constant": 8.202, "hse06_gap_between_levels_at_gamma_ev": 1.706, "failures": [], "structure_relaxed_by_dft": {"cubic_cell_side_angstrom": 14.485, "positions_angstrom": {"Sb": [[9.268, 7.154, 3.69], [12.41, 6.434, 13.614], [9.561, 6.862, 10.481], [4.426, 8.363, 2.682], [4.987, 12.215, 4.03], [4.542, 12.109, 7.66], [3.616, 7.418, 6.516], [0.669, 2.381, 14.119], [3.771, 11.302, 12.269], [7.705, 10.293, 1.595], [8.004, 2.194, 2.768], [0.951, 8.819, 14.275], [11.781, 10.152, 11.905], [14.166, 12.63, 6.369], [14.453, 3.385, 7.133], [6.122, 9.258, 8.923], [3.199, 5.878, 10.325], [11.072, 5.897, 6.777], [6.854, 5.28, 7.925], [12.385, 13.262, 9.29]], "Se": [[5.78, 0.814, 2.604], [0.384, 13.465, 0.752], [6.529, 7.227, 10.447], [7.619, 4.259, 1.213], [9.679, 5.123, 2.009], [0.775, 6.404, 12.946], [10.668, 0.598, 8.552], [8.451, 2.098, 12.423], [3.066, 5.214, 7.828], [1.599, 0.004, 13.51], [13.452, 5.694, 7.765], [12.725, 2.821, 5.264], [10.953, 10.383, 6.577], [1.715, 14.267, 5.988], [12.137, 6.51, 11.07], [7.204, 7.831, 7.06], [12.782, 8.897, 14.441], [12.68, 10.581, 3.683], [10.744, 3.355, 6.366], [11.373, 12.349, 13.196], [5.277, 2.327, 7.97], [4.667, 0.76, 0.527], [3.46, 3.224, 4.957], [3.203, 10.6, 1.835], [9.98, 9.199, 2.211], [1.128, 7.263, 5.639], [6.282, 13.209, 6.107], [6.479, 8.029, 1.126], [7.301, 1.417, 8.694], [2.775, 14.018, 8.049], [14.431, 0.525, 9.54], [10.613, 1.944, 11.532], [5.355, 3.897, 13.029], [9.019, 4.544, 9.199], [12.088, 14.242, 3.888], [6.007, 5.864, 4.537], [11.732, 6.711, 4.335], [6.738, 10.26, 3.994], [9.746, 13.561, 6.997], [1.467, 14.379, 2.603], [7.813, 4.637, 5.55], [9.999, 11.445, 10.27], [4.675, 2.756, 11.082], [12.808, 8.929, 6.843], [11.816, 3.226, 13.089], [11.984, 12.441, 2.393], [0.854, 6.983, 10.671], [9.587, 9.95, 8.463], [12.705, 1.785, 0.239], [6.032, 13.838, 11.632], [3.743, 8.688, 12.367], [13.439, 2.656, 9.391], [9.935, 0.019, 4.876], [3.953, 2.96, 0.218], [3.459, 10.859, 5.629], [9.402, 9.201, 12.616], [0.942, 11.465, 8.35], [8.254, 0.246, 13.834], [1.111, 8.051, 3.42], [5.956, 7.965, 12.675], [4.67, 11.583, 0.264], [12.913, 13.552, 11.808], [4.892, 1.505, 5.704], [1.029, 10.588, 12.5], [3.508, 8.738, 8.774], [3.447, 6.656, 0.923], [4.792, 4.278, 3.351], [13.834, 9.709, 8.793], [1.477, 6.078, 2.128], [6.532, 11.612, 12.119], [2.422, 3.367, 10.778], [8.787, 5.593, 12.599], [6.867, 13.711, 9.365], [0.383, 11.147, 4.319], [9.564, 0.788, 1.235], [1.285, 2.245, 2.165], [9.629, 7.289, 14.088]]}}, "notes_on_the_results": {"why_null": "Values of youngs_modulus_gpa, bulk_modulus_gpa and shear_modulus_gpa that aren't known to be sound are left out."}, "run_times": ["melt and quench on a learned NEP in LAMMPS, and an anneal on PET-MAD-S 1.6, of which only 4 hot melts are used here, 6 runs (97 to 104 atoms): 848 to 948 s each on 4 vCPUs (AMD EPYC).", "r²SCAN+rVV10 dynamics in the DFT code, for one of a quench's four stages, 16 runs (97 to 104 atoms): 2,321 to 7,985 s each on 16 vCPUs (AMD EPYC, Intel Xeon).", "r²SCAN+rVV10 relaxation, 4 runs (97 to 104 atoms): 176 to 842 s each on 8 vCPUs (Intel Xeon).", "r²SCAN+rVV10 elastic constants in the DFT code, with the ions' moves proposed by the learned potential PET-MAD-S 1.6, 4 runs (97 to 104 atoms): 171 to 510 s each on 16 vCPUs (AMD EPYC, Intel Xeon).", "r²SCAN optical spectrum and HSE06 levels in the DFT code, 4 runs (97 to 104 atoms): 176 to 381 s each on 16 vCPUs (Intel Xeon).", "r²SCAN response to a field in the DFT code, 4 runs (97 to 104 atoms): 479 to 2,306 s each on 16 vCPUs (Intel Xeon).", "r²SCAN+rVV10 force constants in the DFT code, along moves proposed by the learned potential PET-MAD-S 1.6, 4 runs (97 to 104 atoms): 194 to 1,966 s each on 16 vCPUs (AMD EPYC, Intel Xeon)."]}